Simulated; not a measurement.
{"fragment": "Zn(C2H5)(acac)", "formula": "ZnC7H12O2", "abbreviations": {"acac": "acetylacetonate, C5H7O2"}, "face": "Pt(111)", "about": "Part of a network of reactions for the thermal atomic layer deposition of Pt on itself. The slab was cut from the crystal at rev-vdW-DF2's lattice (a = 3.954 Å), and is 6.8 Å thick, with its lowest 50% of atoms held. In rev-vdW-DF2's tests of this slab with Cl, CO and an adatom, a finer k-mesh than the energies' moved an energy of adsorption by up to 0.02 eV (1.5%), a wider cell (where the site was the same) by 0.03 eV (1.7%), and more held layers by 0.04 eV (2.7%), where the percentages are of those energies' mean size.", "method": "Plane-wave PAW DFT. rev-vdW-DF2 made the structures and vibrations, from starts that learned potentials proposed, and r²SCAN+rVV10, optB88-vdW and RPBE are single points on those structures. optB88-vdW is close kin to rev-vdW-DF2, so their agreement shows little, and RPBE has no dispersion, so it binds large fragments too weakly. A star marks what is adsorbed. Each fragment is alone in its cell on a clean face, where a film that grows is crowded and rough. Energies are electronic, with no zero-point energy unless they say so. The slab is Pt100, with its lowest 50 atoms held, in a cell of 1.69 nm² by 25 Å, with a dipole correction. Its k-mesh is 2×2 shifted for structures and 2×2 shifted for energies, which are extrapolated from a Gaussian smearing of 0.2 eV. Each energy had a search for lower electronic states. rev-vdW-DF2's also tested for a magnet, and the other methods have spin only where it found one. Free molecules and solids were relaxed in rev-vdW-DF2 too, in cells and meshes of their own, and each method has one cutoff for them and the slab. Atoms count as bonded within 1.22 times the sum of their covalent radii plus 0.1 Å, and hollows of different stacking aren't told apart. Wavenumbers are with the slab held still, so by the reduced mass the stretch of a bond to one of its atoms is too low, by up to about half where that atom is much the lighter.", "search": "The learned potential PET-MAD relaxed 112 starts, which were made by docking it at random sites. It then tried 96 changes to the lowest. Another learned potential relaxed 144 more starts. DFT relaxed 6 of the proposed structures.", "known_errors": ["Against 9 binding energies of H, O and small molecules on Ru, Rh and Ir, derived from measurements, the mean absolute error was 0.33 eV (29% of the mean size) in rev-vdW-DF2, 0.49 (43%) in r²SCAN+rVV10, 0.33 (29%) in optB88-vdW and 0.29 (25%) in RPBE. In rev-vdW-DF2, all of them were too strong. RPBE's error is mostly that of NH₃ and two alkanes, which it binds too weakly or not at all. In rev-vdW-DF2, 7 differences between them of over 0.2 eV (0.61 on average) were 25% off, and 100% had the right sign. So rev-vdW-DF2 missed our pass mark (0.2 eV and 25%, with differences under 50% off and 85% right in sign). Trends between faces are barely tested. No measured case had a halogen, a precursor or a large ligand, or was on Mo or a compound.", "In all 26 whole reactions that were checked against tabulated enthalpies (of metal halides, carbonyls and RuO₄), all four methods put the way from the gaseous precursor to the film too far uphill, by a mean 1.6 to 1.9 eV a molecule (47% to 57% of the mean size). Their spread doesn't show this error, and how it's shared among the steps is unknown.", "A random 75 early fragments were searched again, about three times as hard and from another seed. In rev-vdW-DF2 that found a state over 0.1 eV lower (3% of a mean formation energy) in 6 of them, by at most 0.8 eV. The larger ones among them had had about 50 to 65 starts on PET-MAD, where later ones have 112."], "first_starts_that_became_something_else_on_PET-MAD": {"Zn(acac)* + C2H5*": 70}, "adsorption_energy_eV": {"reaction": "Zn(C2H5)(acac)(g) → Zn(C2H5)(acac)*", "rev-vdW-DF2": -2.46, "r²SCAN+rVV10": -3.24, "optB88-vdW": -2.47, "RPBE": 0.0, "range": "3.24 eV, 159% of their mean size (0.78 eV without RPBE)", "signs": "too near zero to tell"}, "formation_energy_eV": {"reaction": "Zn(solid) + 7 CH4(g) + 2 H2O(g) → Zn(C2H5)(acac)* + 10 H2(g)", "rev-vdW-DF2": 4.51, "r²SCAN+rVV10": 4.63, "optB88-vdW": 4.31, "RPBE": 7.79, "range": "3.48 eV, 66% of their mean size (0.32 eV without RPBE)", "signs": "agree"}, "desorption": {"about": "Whole, by detailed balance with an ideal gas, assuming that every collision sticks with no barrier, on 15 sites a nm². It may react sooner. The adsorbate's atoms vibrate harmonically on a rigid slab, with imaginary modes and those under 50 cm⁻¹ raised to that, which understates the entropy of what is loosely bound.", "°C": [200, 300, 400], "rev-vdW-DF2_zero_point_change_on_adsorbing_eV": -0.02, "free_energy_of_adsorption_at_10_Pa_eV": {"rev-vdW-DF2": [-0.9, -0.57, -0.25], "r²SCAN+rVV10": [-1.68, -1.35, -1.03], "optB88-vdW": [-0.91, -0.58, -0.26]}, "log10_rate_constant_per_s": {"rev-vdW-DF2": [-5.8, -1.3, 1.8], "r²SCAN+rVV10": [-14.1, -8.2, -4.0], "optB88-vdW": [-5.9, -1.4, 1.8], "range": [8.3, 6.9, 5.8]}, "unbound_at_this_structure_or_too_weakly_bound_for_a_rate_in": ["RPBE"]}, "in_rev-vdW-DF2": {"bonded": "Zn to 3 Pt; C to 1 Pt (×3); O to 1 Pt", "bonds_to_the_slab_Å": {"Zn1–Pt(s)": [2.47, 2.58, 2.67], "C2–Pt(s)": [2.12], "C15–Pt(s)": [2.15], "C17–Pt(s)": [2.2], "O22–Pt(s)": [2.21]}, "own_bonds_Å": {"C2–C5": 1.52, "C9–C13": 1.5, "Zn1–O14": 1.97, "C13–O14": 1.27, "C13–C15": 1.47, "C15–C17": 1.51, "C17–C18": 1.52, "Zn1–O22": 2.1, "C17–O22": 1.37}, "bader_charge_e": 0.38, "bader_charges_e": {"Zn1": 0.99, "C2": -0.1, "C5": 0.03, "C9": 0.01, "C13": 0.82, "O14": -1.13, "C15": -0.08, "C17": 0.54, "C18": 0.03, "O22": -1.01}, "work_function_eV": {"clean": 5.94, "with_it": 4.9}, "d_band_centre_of_the_bonded_atoms_when_clean_eV": -2.17, "largest_move_of_a_slab_atom_Å": 0.35, "wavenumbers_cm-1": "47 61 71 78 93 102 117 130 145 167 178 192 226 229 243 248 263 279 346 377 445 456 516 539 615 651 662 813 863 885 933 940 969 976 992 1002 1004 1088 1152 1159 1177 1182 1328 1338 1341 1354 1394 1410 1410 1418 1419 1422 1434 1487 2769 2905 2907 2930 2932 2968 2972 2990 2996 2997 3036 3048", "poses_and_their_eV_above_it_on_the_structures_mesh": [["Zn to 3 Pt; C to 1 Pt (×3); O to 1 Pt", 0.0], ["Zn to 3 Pt; C to 1 Pt (×3); O to 1 Pt", 0.05], ["Zn to 3 Pt; C to 1 Pt (×2); O to 1 Pt", 0.42]], "structure_Å": "Zn1 0.00 0.00 1.97; C2 -2.03 1.47 2.42; H3 -2.44 2.49 2.45; H4 -1.06 1.58 2.95; C5 -2.95 0.49 3.14; H6 -2.61 -0.55 3.08; H7 -3.02 0.77 4.21; H8 -3.97 0.53 2.72; C9 2.51 -2.86 3.55; H10 2.93 -2.65 4.55; H11 1.68 -3.57 3.68; H12 3.30 -3.31 2.93; C13 2.01 -1.58 2.96; O14 0.83 -1.23 3.26; C15 2.96 -0.79 2.15; H16 3.98 -1.15 2.33; C17 2.92 0.72 2.13; C18 3.83 1.42 3.13; H19 3.43 1.23 4.15; H20 4.86 1.04 3.07; H21 3.82 2.50 2.95; O22 1.67 1.27 2.11; Pt(s) -0.39 -1.39 -0.04; Pt(s) -1.79 1.13 0.34; Pt(s) 1.05 1.27 -0.02; Pt(s) 2.50 -1.39 0.14; Pt(s) 3.81 1.10 0.16"}, "doubts": ["Some of these results are doubtful; see the notes after them."], "notes_on_the_results": {"doubts": ["It is 0.42 eV higher in rev-vdW-DF2 in the lowest pose found with no bond past the usual limit.", "It has a pose 0.32 eV lower in rev-vdW-DF2 that counts as broken, though its Zn–C distance is only 2.66 Å, so its energy depends on where a bond is taken to end.", "In DFT 3 of its 6 starts didn't stay whole, and the lowest of those became Zn(acac)* + C2H5*, so this minimum may be a high and short-lived one, whose energy is no guide to how strongly the face binds it."]}, "run_times": ["a search for a fragment's poses with the learned potential PET-MAD (122 atoms): 1,779 s on 16 vCPUs (Intel Xeon).", "relaxations with a learned potential, and not DFT (122 atoms): 45 s on one shared H100.", "rev-vdW-DF2 relaxation of a slab, 7 runs (100 to 122 atoms): 124 to 990 s each on 16 vCPUs (AMD EPYC, Intel Xeon).", "rev-vdW-DF2 single point on a slab, with a search for lower electronic states, 3 runs (100 to 122 atoms): 39 to 956 s each on 16 vCPUs (AMD EPYC, Intel Xeon).", "r²SCAN+rVV10 single point on a slab, with a search for lower electronic states, 2 runs (100 to 122 atoms): 258 to 402 s each on 16 vCPUs (AMD EPYC).", "optB88-vdW single point on a slab, with a search for lower electronic states, 2 runs (100 to 122 atoms): 83 s each on 16 vCPUs (AMD EPYC).", "RPBE single point on a slab, with a search for lower electronic states, 2 runs (100 to 122 atoms): 150 to 174 s each on 16 vCPUs (Intel Xeon).", "rev-vdW-DF2 force constants of an adsorbate by finite differences in the DFT code, 4 runs (122 atoms): 1,307 to 2,209 s each on 16 vCPUs (AMD EPYC, Intel Xeon)."]}